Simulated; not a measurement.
{"subject": "a clean grain boundary", "material": "Au (fcc)", "boundary": "Σ7 (111) twist boundary", "method": "Plane-wave PAW DFT in our DFT code, at 0 K, without vibrations or spin–orbit coupling. The cell is a periodic bicrystal of 91 atoms, with two equivalent boundaries about 16 Å apart. r²SCAN relaxed its atoms (to 0.01 eV/Å, from a shaken start in place of the program's test for saddles) and its third vector, with the other two held at r²SCAN's bulk lattice. The boundary's energy is the bicrystal's excess over the perfect crystal, on the same k-points in the plane. The work of separation is the energy to part one boundary into two faces in the same repeat, so it has no plastic work and no larger reconstruction. The faces are as the cut leaves them, and may keep part of the boundary. r²SCAN relaxed the faces on a coarser mesh, and their energy is on the bicrystal's. The values in PBEsol and RPBE are single points on r²SCAN's structures, scaled evenly to each method's own bulk volume. The bicrystal's mesh has 72 k-points, a Gaussian smearing of 0.15 eV is extrapolated to none, and the smooth cutoff's middle is 450 eV in r²SCAN, 450 eV in PBEsol and 450 eV in RPBE. The search for lower electronic states was on for these energies.", "search": "Potentials only proposed the structures. 1,452 trials, many with annealing, varied the grains' slide and the boundary's number of atoms, in repeats of up to 2 coincidence cells. Most ran on the learned potential NEP89, and the learned potential PET-MAD ranked the best. The first two searches, which were independent, ended on the same energy. r²SCAN relaxed 5 candidates, and this is the lowest that ended soundly, or the simplest within 0.003 J/m² plus 0.7% of it. The cut is the weakest that the potential found among 77 flat and wavy ones.", "lab_check": "This sort missed its lab check, of clean boundaries in metals. The median of three of our higher-energy boundaries stood for a polycrystal. The energies were measured hot, and ours are at 0 K. Works of separation are unchecked.", "our_tests": "These are of samples from all our crystals. Of 62 boundaries searched again, about three times as long and from other seeds, 4 fell by 3 to 5% in energy and no other by over 1%. In 30, grains 1.7 times as thick changed the energy by 1.3% on average (at most 6.5%), and the excess volume by 0.03 Å (10% of its mean). Relaxing 13 again, with no symmetry and the program's own tolerances and test for saddles, left 12 within 0.5%, while one grain of the other transformed. On six, VASP's r²SCAN was within 3% of our DFT code's in the work of separation, and in the energy within 4%, or 0.003 J/m² for a twin of 0.02.", "doubts": ["Some of these results are doubtful; see the notes after them."], "geometry": {"disorientation_deg": 38.2, "lower_grain's_directions": {"x": "[3-2-1]", "y": "[14-5]"}, "r²SCAN_lattice_constants_A": [4.124, 4.124, 4.124], "in_series": ["twist on (111), at 38.2° (the twist angle)"]}, "boundary_energy_J_m2": {"r²SCAN": 0.157, "PBEsol": 0.213, "RPBE": 0.137}, "work_of_separation_J_m2": {"r²SCAN": 1.62, "PBEsol": 1.8, "RPBE": 0.93}, "agreement": "The methods agree on the sign of the boundary's energy, and span 48% of r²SCAN's value. The methods agree on the sign of the work of separation, and span 54% of r²SCAN's value.", "r²SCAN_plain_faces": {"about": "r²SCAN relaxed the perfect crystal's slab, 14 Å thick or more and in its smallest repeat, at the flat cut on this plane that the potential found weakest. Where the grains' planes differ, it's the mean of their two slabs. The work to those faces is the work of that cleaving less the boundary's energy.", "work_of_cleaving_the_perfect_crystal_J_m2": 1.76, "work_of_separation_to_those_faces_J_m2": 1.6}, "r²SCAN_form": {"about": "A bond joins atoms within 3.52 Å. An atom is disturbed if its nearest shells, of twelve or more atoms, lie, as a root mean square, over a tenth of the shortest bond from their places in either grain. A hole's radius is the distance from its middle to the nearest nucleus. Counts are for one boundary.", "excess_volume_A3_per_A2": 0.18, "repeat_in_coincidence_cells": 1, "repeat's_area_A2": 51.6, "the_boundary's_plane_is": "no mirror or glide plane", "disturbed_atoms_per_nm2": 27.2, "net_bonds_missing_per_nm2": 5.8, "bonds_cut_in_separation_per_nm2": 34.9, "shortest_distances_A": {"bicrystal": {"Au–Au": 2.73}, "bulk": {"Au–Au": 2.92}}, "roomiest_hole's_radius_A": {"bicrystal": 2.12, "bulk": 2.06}}, "r²SCAN_sites": {"about": "The 7 most disturbed of the boundary's unlike sites, and then the bulk's.", "columns": ["element", "height_over_the_boundary_A", "in_each_repeat", "bonds", "shortest_bond_A", "mean_bond_A", "voronoi_volume_A3", "bader_charge_e"], "rows": [["Au", 1.33, 2, 11, 2.73, 2.94, 18.3, -0.01], ["Au", 1.32, 2, 11, 2.73, 2.94, 18.3, -0.01], ["Au", 1.31, 2, 11, 2.73, 2.94, 18.3, 0.0], ["Au", 1.23, 2, 12, 2.82, 2.95, 18.0, 0.0], ["Au", 1.23, 2, 12, 2.8, 2.95, 18.0, 0.0], ["Au", 1.25, 2, 12, 2.79, 2.96, 18.0, 0.0], ["Au", 1.18, 2, 12, 2.89, 2.94, 17.9, 0.0], ["Au", "bulk", null, 12, 2.92, 2.92, 17.5, 0.0]]}, "r²SCAN_structure": {"about": "The relaxed bicrystal, in Cartesian Å. One boundary lies at z = 15.65, and the other at about 1.", "cell": [[7.716, 0.0, 0.0], [3.858, 6.682, 0.0], [2.575, 0.857, 31.307]], "atoms": ["Au 5.83 3.39 0.00", "Au 9.65 5.58 2.37", "Au 7.44 3.63 2.42", "Au 5.21 1.77 2.42", "Au 4.71 4.61 2.43", "Au 8.00 0.76 2.50", "Au 2.45 2.71 2.50", "Au 6.91 6.54 2.51", "Au 5.79 3.34 4.81", "Au 6.32 0.47 4.83", "Au 3.03 4.31 4.83", "Au 8.01 5.24 4.83", "Au 8.54 2.39 4.87", "Au 3.59 1.44 4.87", "Au 5.24 6.20 4.87", "Au 6.88 2.07 7.22", "Au 6.34 4.92 7.22", "Au 4.14 3.03 7.22", "Au 9.10 3.98 7.23", "Au 8.54 6.84 7.23", "Au 11.30 5.89 7.23", "Au 1.93 1.11 7.24", "Au 9.64 5.57 9.60", "Au 7.99 0.80 9.61", "Au 2.48 2.71 9.61", "Au 6.89 6.53 9.61", "Au 5.23 1.76 9.61", "Au 7.44 3.65 9.61", "Au 4.69 4.62 9.62", "Au 6.34 0.49 11.96", "Au 7.99 5.25 11.97", "Au 10.75 4.30 11.97", "Au 8.54 2.37 12.01", "Au 3.57 1.45 12.01", "Au 5.25 6.21 12.01", "Au 5.78 3.34 12.02", "Au 8.52 6.83 14.32", "Au 9.13 3.98 14.33", "Au 11.29 5.92 14.34", "Au 6.86 2.07 14.41", "Au 6.36 4.91 14.42", "Au 4.13 3.05 14.42", "Au 1.93 1.11 14.47", "Au 5.74 3.29 16.83", "Au 7.95 1.35 16.88", "Au 2.96 2.35 16.88", "Au 6.30 6.18 16.90", "Au 11.23 5.17 16.97", "Au 8.47 4.27 16.97", "Au 9.07 7.12 16.98", "Au 9.58 1.07 19.28", "Au 7.36 2.96 19.29", "Au 5.19 4.87 19.29", "Au 4.62 2.04 19.30", "Au 10.13 3.92 19.33", "Au 10.69 6.79 19.33", "Au 7.92 5.84 19.34", "Au 9.01 2.65 21.68", "Au 3.50 0.75 21.69", "Au 12.33 6.47 21.69", "Au 6.26 1.70 21.69", "Au 6.81 4.56 21.69", "Au 4.06 3.61 21.69", "Au 9.57 5.52 21.71", "Au 10.65 2.34 24.07", "Au 8.45 4.24 24.07", "Au 7.90 1.38 24.07", "Au 9.00 7.11 24.07", "Au 5.70 3.29 24.07", "Au 6.25 6.16 24.07", "Au 11.21 5.20 24.08", "Au 4.58 2.02 26.44", "Au 10.09 3.93 26.45", "Au 7.34 2.98 26.45", "Au 7.89 5.84 26.45", "Au 9.53 1.07 26.46", "Au 10.65 6.79 26.46", "Au 5.14 4.89 26.46", "Au 6.23 1.70 28.81", "Au 7.32 7.43 28.81", "Au 4.02 3.62 28.81", "Au 9.53 5.50 28.85", "Au 8.96 2.66 28.85", "Au 6.79 4.58 28.86", "Au 12.29 6.47 28.87", "Au 8.94 7.10 31.16", "Au 5.68 3.27 31.18", "Au 10.63 2.37 31.18", "Au 7.84 1.36 31.25", "Au 11.19 5.19 31.26", "Au 6.20 6.19 31.26"]}, "notes_on_the_results": {"doubts": ["So small an energy is sensitive to the k-points. "]}, "run_times": ["search for the boundary's low forms, on the learned potential NEP89 (in LAMMPS) and the learned potential PET-MAD, 2 runs: 325 to 557 s each on 16 vCPUs (AMD EPYC, Intel Xeon).", "r²SCAN relaxation of the bulk, in our DFT code (1 atoms): 11 s on 16 vCPUs (AMD EPYC).", "r²SCAN relaxation of one form of the boundary, with single points of it and of the perfect crystal, in our DFT code, 3 runs (84 to 91 atoms): 586 to 1,065 s each on 16 vCPUs (AMD EPYC, Intel Xeon).", "r²SCAN relaxation of one form of the boundary, with single points of it and of the perfect crystal, in our DFT code, 2 runs (91 atoms): 23 to 47 s each on one H100.", "r²SCAN single points of the bicrystal and the perfect crystal, in our DFT code (91 atoms): 108 s on one H100.", "search for the weakest cut, on the learned potential PET-MAD (91 atoms): 84 s on 16 vCPUs (AMD EPYC).", "r²SCAN relaxation and single point of the cleaved cell, in our DFT code (91 atoms): 70 s on one H100.", "PBEsol relaxation of the bulk, in our DFT code (1 atoms): 11 s on 16 vCPUs (AMD EPYC).", "PBEsol single points of the bicrystal and the perfect crystal, in our DFT code (91 atoms): 62 s on one H100.", "PBEsol single point of the cleaved cell, in our DFT code (91 atoms): 25 s on one H100.", "RPBE relaxation of the bulk, in our DFT code (1 atoms): 11 s on 16 vCPUs (AMD EPYC).", "RPBE single points of the bicrystal and the perfect crystal, in our DFT code (91 atoms): 57 s on one H100.", "RPBE single point of the cleaved cell, in our DFT code (91 atoms): 31 s on one H100.", "search for the perfect crystal's weakest flat cut, on the learned potential PET-MAD (6 atoms): 16 s on 8 vCPUs (AMD EPYC).", "r²SCAN relaxation and single point of the cleaved cell, in our DFT code (6 atoms): 85 s on 8 vCPUs (Intel Xeon)."]}